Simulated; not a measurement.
{"material": "P2₁/m HfTe₃(001) on P6₃/m Nb₃Se₄(10-10)", "family": "joints between two conductors", "design": {"substrate": "Nb3Se4", "film": "HfTe3", "fit": 1}, "method": "One abrupt interface between two stoichiometric slabs in vacuum, at 0 K, with the film strained to the substrate. Indices are on the axes of each space group's standard setting. Each crystal was relaxed beforehand in r²SCAN+rVV10 in VASP. The learned potential PET-MAD ranked its faces and endings, and with D3 chose the arrangement, and but for magnetic metals and some other magnets set the film's thinning and inner displacements and each slab's far face, which DFT holds as they are. r²SCAN+rVV10 in our DFT code (PAW, 480 eV, dipole correction) relaxed up to 6 Å on each side of the interface, and the same atoms of each slab alone, for up to three pairs of endings. The values are those of the pair with the highest work of separation less the cost of its two cuts, which is the potential's less what the bare slabs gain in DFT.", "check_against_measurements": {"summary": "The works were compared with published values for 30 pairs. The 6 pairs of solid elements, whose values rest on estimated surface energies, were 0.27 J/m² off (root mean square), but the 24 of a metal on a carbide, nitride or boride, mostly measured as liquid drops and then raised by 28% (the median by which the solid metals' calculated surface energies exceed their liquids' measured surface tensions), were 1.3 J/m² too high on average, and their differences hardly beat predicting none (1.15 against 1.26 J/m²). The work functions of 41 faces, nearly all of elements, were 0.31 eV off, and 0.11 eV too low on average. Works between other compounds, and the distance, are unchecked. About a fifth of the library was added after this comparison: most of its magnets, ordered alloys and semimetals, every crystal of over 24 atoms, and those with Pr, Nd or a noble gas.", "properties": {"work of separation": {"bar": "missed, with an error in a change of 1.18 J/m², against a bar of 0.45 and 1.44 for predicting no change", "least_change_taken_as_resolved": "1.45 J/m²"}, "contact potential": {"bar": "missed, with an error in a change of 0.41 eV, against a bar of 0.30 and 0.82 for predicting no change", "least_change_taken_as_resolved": "0.45 eV"}}}, "warnings": ["Nothing tests how far the two crystals would react in time, or whether this interface could be grown. Other faces, endings or oxygen contents can give very different values."], "substrate": {"formula": "Nb3Se4", "space_group": "P6_3/m", "lattice_lengths_A": [10.063, 10.063, 3.47], "face": "(10-10)", "cells_in_the_ending": 1, "outer_planes_before_relaxing": "Nb, Se at 0.4 Å, Se at 1.5 Å, Nb at 1.9 Å", "on_the_relaxed_bare_face": "each element's outermost atom lies at a depth of 0.0 Å for Nb and 0.2 Å for Se", "bare_work_function_eV": 3.62}, "film": {"formula": "HfTe3", "space_group": "P2_1/m", "lattice_lengths_A": [5.902, 3.93, 10.174], "face": "(001)", "cells_in_the_ending": 1, "outer_planes_before_relaxing": "Te₂, Hf at 1.7 Å, Te at 2.8 Å", "on_the_relaxed_bare_face": "each element's outermost atom lies at a depth of 0.0 Å for Te and 1.7 Å for Hf", "note": "The lattice lengths are the unstrained crystal's, and the bare levels the strained film's.", "bare_work_function_eV": 5.18}, "fit": "3 cells of HfTe₃(001) on 2 of Nb₃Se₄(10-10), with [1-10] along [0001], in 69.8 Å² and 104 atoms; the film is strained by +3.9% and −3.4% in the plane and −0.6% along its normal", "values": {"work_of_separation_J_per_m2": 0.95, "shortest_distance_across_A": 2.77, "contact_potential_eV": 1.55}, "standard_errors": {}, "definitions": {"work_of_separation_J_per_m2": "The energy to part the interface into two relaxed slabs, with the film still strained.", "shortest_distance_across_A": "The shortest distance between an atom of the substrate and one of the film.", "contact_potential_eV": "The film's work function less the substrate's, on the bare faces that join."}, "search": ["the learned potential PET-MAD, with D3's dispersion, relaxed 32 placings of 2 pairs of endings, and has a work of separation of 1.17 J/m² for this one", "Nb₃Se₄ ends, before relaxing and in one cell of its face, in Nb, Se at 0.4 Å, Se at 1.5 Å, Nb at 1.9 Å", "HfTe₃ ends, before relaxing and in one cell of its face, in Te₂, Hf at 1.7 Å, Te at 2.8 Å"], "other_endings": ["in the same DFT with Nb₃Se₄ ending in Se, Se₂ at 0.5 Å, Nb at 0.9 Å, Nb₂ at 1.9 Å, which ranks 0.59 J/m² behind: contact potential +0.20 eV and work of separation 0.33 J/m², with a bare work function of 4.97 eV for Nb₃Se₄ and Te–Se nearest across (its joined cell's furthest atom, of Te, moved 0.30 Å)"], "bonding": "shortest distance across 2.77 Å (Te–Nb, the film's atom first); contacts within 1.17 times their covalent radii and 0.7 Å of both atoms' shortest: Te–Nb 8.6 per nm² at 2.77–3.09 Å", "structure": {"cell_A": [[6.939, 0.0, 0.0], [0.0, 10.063, 0.0], [0.0, 0.0, 48.0]], "symbols": "Se Se Se Nb Nb Nb Nb Se Se Se Nb Se Se Nb Se Se Se Nb Nb Nb Nb Se Se Se Nb Se Se Nb Se Se Se Nb Nb Nb Nb Se Se Se Nb Se Se Nb Se Se Se Nb Nb Nb Nb Se Se Se Nb Se Se Nb Te Te Hf Te Te Hf Te Te Te Te Hf Te Te Hf Te Te Te Te Hf Te Te Hf Te Te Te Te Hf Te Te Hf Te Te Te Te Hf Te Te Hf Te Te Te Te Hf Te Te Hf Te Te", "substrate_atoms": 56, "positions_from_the_learned_potential_A": [[0.87, 1.86, 6.53], [2.6, 4.97, 6.85], [2.6, 8.7, 7.05], [0.87, 6.86, 7.6], [2.6, 1.25, 8.32], [0.87, 3.58, 8.46], [2.6, 7.92, 9.57], [0.87, 6.02, 9.99], [0.87, 9.98, 9.9], [2.6, 2.94, 10.27], [2.6, 0.67, 11.87], [2.6, 8.15, 12.28], [0.87, 1.92, 13.32], [0.87, 9.4, 13.73], [0.87, 7.04, 15.24], [2.6, 0.0, 15.71], [2.6, 3.93, 15.76], [0.87, 2.05, 16.12], [2.6, 6.41, 17.05], [0.86, 8.66, 17.26], [2.59, 2.97, 18.19], [0.87, 1.09, 18.55], [0.86, 5.01, 18.59], [2.6, 8.05, 19.07], [2.61, 5.68, 20.53], [2.58, 3.14, 21.03], [0.85, 6.94, 21.9], [0.92, 4.47, 22.52], [4.34, 1.86, 6.53], [6.07, 4.97, 6.85], [6.07, 8.7, 7.05], [4.34, 6.86, 7.6], [6.07, 1.25, 8.32], [4.34, 3.58, 8.46], [6.07, 7.92, 9.57], [4.34, 6.02, 9.99], [4.34, 9.98, 9.9], [6.07, 2.94, 10.27], [6.07, 0.67, 11.87], [6.07, 8.15, 12.28], [4.34, 1.92, 13.32], [4.34, 9.4, 13.73], [4.34, 7.04, 15.24], [6.07, 0.0, 15.71], [6.07, 3.93, 15.76], [4.34, 2.05, 16.12], [6.07, 6.41, 17.05], [4.34, 8.67, 17.26], [6.08, 2.97, 18.2], [4.34, 1.1, 18.55], [4.34, 5.0, 18.59], [6.07, 8.04, 19.07], [6.07, 5.63, 20.54], [6.11, 3.09, 21.12], [4.36, 6.95, 21.9], [4.3, 4.43, 22.44], [5.84, 6.96, 41.47], [1.19, 5.34, 41.47], [1.2, 7.83, 39.85], [3.52, 6.14, 38.65], [0.05, 6.15, 37.68], [2.36, 4.47, 36.49], [2.38, 7.0, 34.89], [6.93, 8.68, 34.82], [0.05, 6.19, 31.49], [2.28, 4.49, 31.44], [2.31, 7.02, 29.83], [6.93, 8.68, 28.77], [1.16, 5.33, 27.66], [5.9, 7.14, 26.6], [2.75, 5.51, 24.5], [1.21, 8.14, 24.92], [1.22, 0.26, 41.47], [3.51, 8.69, 41.47], [3.52, 1.12, 39.85], [5.83, 9.5, 38.65], [2.36, 9.5, 37.68], [4.68, 7.82, 36.49], [4.7, 0.29, 34.89], [2.31, 1.97, 34.82], [2.36, 9.54, 31.49], [4.59, 7.85, 31.44], [4.62, 0.31, 29.83], [2.32, 1.99, 28.61], [3.46, 8.71, 27.62], [0.99, 0.25, 26.69], [5.73, 9.4, 24.81], [3.99, 1.93, 24.1], [3.53, 3.61, 41.47], [5.82, 1.98, 41.47], [5.83, 4.47, 39.85], [1.21, 2.79, 38.65], [4.67, 2.8, 37.68], [0.05, 1.11, 36.49], [0.07, 3.64, 34.89], [4.62, 5.32, 34.82], [4.67, 2.83, 31.49], [6.91, 1.14, 31.44], [6.94, 3.67, 29.83], [4.62, 5.36, 28.55], [5.78, 2.02, 27.62], [3.5, 3.6, 26.45], [1.32, 2.31, 24.65], [6.0, 4.91, 24.77]], "relaxed_positions_A": [[0.87, 1.86, 6.53], [2.6, 4.97, 6.85], [2.6, 8.7, 7.05], [0.87, 6.86, 7.6], [2.6, 1.25, 8.32], [0.87, 3.58, 8.46], [2.6, 7.92, 9.57], [0.87, 6.02, 9.99], [0.87, 9.98, 9.9], [2.6, 2.94, 10.27], [2.6, 0.67, 11.87], [2.6, 8.15, 12.28], [0.87, 1.92, 13.32], [0.87, 9.4, 13.73], [0.87, 7.04, 15.24], [2.6, 0.0, 15.71], [2.6, 3.93, 15.76], [0.87, 2.05, 16.12], [2.6, 6.41, 17.05], [0.86, 8.69, 17.25], [2.59, 2.99, 18.2], [0.86, 1.1, 18.55], [0.86, 5.02, 18.6], [2.6, 8.06, 19.05], [2.62, 5.68, 20.5], [2.56, 3.12, 21.08], [0.85, 6.95, 21.86], [0.9, 4.48, 22.54], [4.34, 1.86, 6.53], [6.07, 4.97, 6.85], [6.07, 8.7, 7.05], [4.34, 6.86, 7.6], [6.07, 1.25, 8.32], [4.34, 3.58, 8.46], [6.07, 7.92, 9.57], [4.34, 6.02, 9.99], [4.34, 9.98, 9.9], [6.07, 2.94, 10.27], [6.07, 0.67, 11.87], [6.07, 8.15, 12.28], [4.34, 1.92, 13.32], [4.34, 9.4, 13.73], [4.34, 7.04, 15.24], [6.07, 0.0, 15.71], [6.07, 3.93, 15.76], [4.34, 2.05, 16.12], [6.07, 6.41, 17.05], [4.34, 8.69, 17.25], [6.08, 2.99, 18.21], [4.34, 1.11, 18.56], [4.34, 5.02, 18.6], [6.07, 8.05, 19.06], [6.06, 5.64, 20.53], [6.1, 3.08, 21.16], [4.34, 6.96, 21.88], [4.3, 4.44, 22.45], [5.86, 6.97, 41.48], [1.21, 5.34, 41.48], [1.22, 7.83, 39.85], [3.54, 6.15, 38.65], [0.06, 6.16, 37.69], [2.38, 4.47, 36.5], [2.4, 7.0, 34.9], [6.95, 8.68, 34.82], [0.06, 6.19, 31.49], [2.3, 4.5, 31.45], [2.32, 7.03, 29.83], [6.94, 8.69, 28.78], [1.17, 5.33, 27.68], [5.93, 7.16, 26.61], [2.76, 5.49, 24.51], [1.25, 8.18, 24.94], [1.23, 0.26, 41.48], [3.52, 8.7, 41.48], [3.53, 1.12, 39.85], [5.85, 9.5, 38.65], [2.37, 9.51, 37.69], [4.69, 7.83, 36.5], [4.71, 0.29, 34.9], [2.32, 1.97, 34.82], [2.37, 9.55, 31.49], [4.61, 7.85, 31.45], [4.64, 0.32, 29.83], [2.35, 2.0, 28.63], [3.48, 8.73, 27.65], [1.03, 0.27, 26.71], [5.75, 9.36, 24.79], [3.93, 1.88, 24.15], [3.54, 3.62, 41.48], [5.84, 1.99, 41.48], [5.84, 4.48, 39.85], [1.22, 2.79, 38.65], [4.69, 2.8, 37.69], [0.06, 1.12, 36.5], [0.08, 3.65, 34.9], [4.63, 5.33, 34.82], [4.69, 2.84, 31.49], [6.92, 1.15, 31.45], [6.95, 3.68, 29.83], [4.63, 5.37, 28.56], [5.79, 2.01, 27.66], [3.5, 3.6, 26.46], [1.27, 2.34, 24.69], [5.98, 4.91, 24.79]], "largest_force_eV_per_A": 0.04}, "run_times": ["structure search with the learned potential PET-MAD and D3 (104 atoms): 176 s on 16 vCPUs (AMD EPYC).", "r²SCAN+rVV10 relaxation of a slab in our DFT code, 5 runs (48 to 104 atoms): 39 to 447 s each on 16 vCPUs (AMD EPYC, Intel Xeon).", "r²SCAN+rVV10 single point of a slab in our DFT code, 5 runs (48 to 104 atoms): 52 to 454 s each on 16 vCPUs (AMD EPYC, Intel Xeon)."]}